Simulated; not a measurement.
{"formula": "CuMnO2", "space_group": "C2/m", "property": "the elastic constants, and the bulk, shear and Young's moduli", "method": {"name": "small strains, starting from the crystal as relaxed in PBE+D3", "program": "our DFT code", "run_in": "PBE+D3", "as_run": ["Our DFT code strained the relaxed crystal, in PBE+D3."], "by_quantity": ["bulk modulus: PBE+D3, Hill's mean"], "in_general": "The cell is strained slightly along each independent direction, its atoms are relaxed, and the elastic constants are read from the stresses, in the ground state's own method and magnetic order. The moduli are Hill's means for a dense polycrystal at 0 K. They say how a perfect crystal gives at first, and nothing of when it yields or breaks. Our DFT code, VASP or ABINIT gives the forces and stresses, and our own scripts fit the constants to them. Outside our DFT code they also relax the atoms, and they correct VASP's stress for its cutoff."}, "notes": ["Our DFT code strained the relaxed crystal, in PBE+D3."], "caution": "Some of these results are doubtful; see the notes after them.", "structure": {"cell": {"a": 5.57, "b": 2.862, "c": 5.906, "beta": 103.47}, "sites": [["Cu", "2a", 0, 0, 0], ["Mn", "2d", 0, 0.5, 0.5], ["O", "4i", 0.0928, 0, 0.3195]], "relaxed_in": "PBE+D3", "starting_structure": "a calculated one from the Materials Project"}, "values": {"bulk_modulus_in_GPa": 117, "shear_modulus_in_GPa": 40, "Young's_modulus_in_GPa": 108}, "notes_on_the_results": {"notes": ["Elastic constants in GPa (atoms relaxed under strains of about 1%, x along a and y in the plane of a and b, averaged over magnetic domains): C₁₁ = 112, C₁₂ = 55.4, C₁₃ = 83.5, C₂₂ = 236, C₂₃ = 112, C₃₃ = 360, C₄₄ = 28.3, C₅₅ = 17.5, C₆₆ = 38.3, C₁₅ = −0.1, C₂₅ = −0.6, C₃₅ = 3.2, C₄₆ = −3.3.", "A polycrystal, by Hill's mean: bulk modulus 117 GPa, shear modulus 40.0 GPa, Young's modulus 108 GPa, Poisson's ratio 0.35. The crystal is so anisotropic that the mean is only a rough guide, since Reuss's and Voigt's bounds put the bulk modulus between 98.5 and 135 GPa and the shear modulus between 32.7 and 47.3 GPa."]}, "run_times": {"this_calculation": ["Our DFT code, PBE+D3 relaxation in a fixed cell for the elastic constants, 13 runs (8 atoms, 637 k-points, spin-polarised): from 14 s (3 steps) to 37 s (4 steps) on 16 vCPUs, summing to 5.1 min."]}}